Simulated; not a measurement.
{"formula": "La2Hf2O7", "space_group": "Cmc2_1", "property": "Seebeck coefficient against doping and temperature", "of": {"carriers": "electrons"}, "method": {"name": "Boltzmann equation at a constant relaxation time, on r²SCAN's bands with spin–orbit coupling", "program": "The DFT code and BoltzTraP2 26.3.1", "known_error": "In our only tests with gaps over 1 eV in r²SCAN, on three oxides and TiCoSb, whose gaps reach 2.2 eV, it fell short of all 14 measured coefficients, typically by a third. Our checks add no k-points between the lines that a note describes, so a value can occasionally be off by several times what they show, above all where many bands cross near an edge, as in a supercell."}, "notes": ["Each mass is that of one parabolic band with as many electrons and the same conductivity or Seebeck coefficient.", "While one sign of carrier conducts, the coefficient depends on how the relaxation time changes with energy, and not on its length. The second set of values has scattering in proportion to the density of states, which in doped crystals missed measurements by more, nearly always falling short, and sometimes had the wrong sign.", "The highest power factor is sought among the dopings of 10¹⁷ to 10²¹ per cm³ that give the coefficient the carriers' own sign, and leave the Fermi level within 0.5 eV of the gap.", "Doping only moves the Fermi level in the static crystal's bands, which is crude at 10²¹ per cm³. Phonon drag and polarons are left out, and whether the crystal can be so doped or so heated isn't calculated.", "The remaining notes are on the crystal's structure and ground state.", "The gap in r²SCAN is typically 20 to 30% too narrow, by our tests."], "caution": "Some of these results are doubtful; see the notes after them.", "values": {"net_doping_per_cm3": [1e+18, 1e+19, 1e+20, 1e+21], "seebeck_coefficient_microvolt_per_K": {"300 K": [-609, -411, -217, -39], "600 K": [-668, -470, -272, -79], "900 K": [-703, -505, -306, -113]}, "seebeck_coefficient_with_scattering_by_density_of_states_microvolt_per_K": {"300 K": [-579, -382, -199, -39], "600 K": [-656, -458, -261, -63], "900 K": [-686, -487, -289, -86]}, "seebeck_coefficient_by_axis_microvolt_per_K": {"a": {"300 K": [-615, -417, -221, -45], "600 K": [-673, -475, -276, -82], "900 K": [-706, -508, -310, -114]}, "b": {"300 K": [-522, -323, -121, 67], "600 K": [-573, -374, -173, 21], "900 K": [-618, -419, -221, -57]}, "c": {"300 K": [-632, -433, -234, 5], "600 K": [-663, -465, -264, -58], "900 K": [-693, -495, -296, -103]}}, "conductivity_over_relaxation_time_1e18_per_ohm_m_s": {"300 K": [0.015, 0.15, 1.4, 11], "600 K": [0.013, 0.13, 1.2, 10], "900 K": [0.011, 0.11, 1.0, 8.4]}, "conductivity_over_relaxation_time_by_axis_1e18_per_ohm_m_s": {"a": {"300 K": [0.037, 0.37, 3.6, 30], "600 K": [0.033, 0.33, 3.2, 27], "900 K": [0.028, 0.28, 2.7, 23]}, "b": {"300 K": [0.0035, 0.034, 0.26, 0.23], "600 K": [0.0014, 0.014, 0.12, 0.26], "900 K": [0.00076, 0.0076, 0.068, 0.26]}, "c": {"300 K": [0.0042, 0.042, 0.43, 3.1], "600 K": [0.0038, 0.038, 0.37, 2.6], "900 K": [0.003, 0.03, 0.29, 2.2]}}, "fermi_level_above_the_conduction_band_bottom_eV": {"300 K": [-0.12, -0.06, 0.0, 0.14], "600 K": [-0.3, -0.18, -0.05, 0.13], "900 K": [-0.49, -0.31, -0.13, 0.1]}, "conductivity_mass_in_electron_masses": {"300 K": [1.9, 1.9, 2.0, 2.5], "600 K": [2.2, 2.2, 2.3, 2.8], "900 K": [2.7, 2.7, 2.7, 3.4]}, "seebeck_mass_in_electron_masses": {"300 K": [2.5, 2.4, 2.4, 1.3], "600 K": [1.9, 1.9, 1.9, 1.4], "900 K": [1.7, 1.7, 1.7, 1.4]}, "highest_power_factor_over_relaxation_time_1e10_W_per_m_K2_s": {"300 K": 7.2, "600 K": 11, "900 K": 14}, "doping_at_that_power_factor_per_cm3": {"300 K": 2e+20, "600 K": 3e+20, "900 K": 4e+20}, "seebeck_coefficient_at_that_power_factor_microvolt_per_K": {"300 K": -173, "600 K": -183, "900 K": -185}, "gap_of_these_bands_eV": 4.49}, "structure": {"cell": {"a": 4.076, "b": 27.328, "c": 5.754}, "sites": [["La", "4a", 0, 0.0572, 0], ["La", "4a", 0, 0.215, 0.4316], ["Hf", "4a", 0, 0.3418, 0.4513], ["Hf", "4a", 0, 0.446, 0.9676], ["O", "4a", 0, 0.0426, 0.4453], ["O", "4a", 0, 0.1495, 0.9508], ["O", "4a", 0, 0.2842, 0.6791], ["O", "4a", 0, 0.2911, 0.1886], ["O", "4a", 0, 0.39, 0.7403], ["O", "4a", 0, 0.4104, 0.2729], ["O", "4a", 0, 0.4866, 0.6432]], "relaxed_in": "r²SCAN", "starting_structure": "a guess, made by putting other elements into another crystal's structure, and relaxing or resizing it with learned potentials"}, "ground_state": {"method": "r²SCAN", "program": "dft", "energy_above_hull_meV_per_atom": 64, "magnetic_order": "none"}, "notes_on_the_results": {"notes": ["The bands have a gap of 4.49 eV, against a gap of 4.52 eV without spin–orbit coupling. r²SCAN puts empty f bands too low and filled ones too high, so these results would be unreliable if the narrow f bands of La lay near a band edge, which this calculation doesn't tell.", "The sums count the calculated bands' states within 1.2 eV of the band edges, with BoltzTraP2's limit on the Fermi function's argument (fd._FD_XMAX) set to 60. For the second set, our script finds the mean squared velocity at each energy in bins of 0.005 meV, on up to eight randomly shifted k-meshes. Some of the higher conduction bands in that range were left out, which can make the values at 900 K slightly off.", "BoltzTraP2 interpolated the bands from 245 k-points that symmetry leaves distinct, and misses further points near the edges by about 1 meV. The crystal's lattice planes lie up to 13.7 Å apart, so each k-point near a band edge was put on a line of 12 across the zone, at right angles to those planes. As a check, the sums were repeated with lines of half as many, and with a Fourier series that is smoother from one line to the next, each time with other random shifts. That changes the given tables of Seebeck coefficients and conductivities by 4% or less, with a coefficient's size taken as at least 86 μV/K and at most 500.", "The values without an axis are for grains of all orientations side by side. It can conduct under 5% as well along b as it does at best, so the coefficient there is of little use.", "The remaining notes are on the crystal's structure and ground state.", "The crystal lies 64 meV per atom above another structure of this formula, one from the Materials Project in space group Fd-3m."]}, "run_times": {"this_property": ["r²SCAN+SOC single point with band energies, 2 runs (22 atoms, 40 k-points): 97 s (bands at 40 k-points) and 2.5 min (bands at 84 k-points) on 16 vCPUs (Intel Xeon).", "r²SCAN+SOC single point with band energies, 2 runs (22 atoms, 40 k-points): 4.8 min (bands at 77 k-points) and 5.9 min (bands at 78 k-points) on 16 vCPUs (Intel Xeon).", "BoltzTraP2, band interpolation and Boltzmann transport, 3 runs (22 atoms, 76 bands): from 45 s (130 irreducible k-points) to 56 s (245 irreducible k-points) on 4 vCPUs (AMD EPYC), summing to 2.5 min.", "Together these used 4.1 vCPU-hours."]}}